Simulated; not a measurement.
{"formula": "Tb3Tl5", "space_group": "Cmcm", "property": "electric field gradients and quadrupole couplings", "method": {"name": "r²SCAN", "program": "our DFT code", "known_error": "In our tests on 74 crystals, 83 quadrupole couplings of various elements lay typically 10% from the measured ones, and within 25% four times in five, though small ones can be far off."}, "notes": ["The gradients are for atoms at rest. Vzz is the tensor's principal value of largest size. A site's number counts its element's sites in the structure's order.", "Spin–orbit coupling is left out, which can move the gradients at and beside Tl. In our tests it moved some heavy elements' by next to nothing, and Bi's in Bi₂Se₃ by over half.", "We haven't compared a gradient at Tl1, Tl2 and Tl3 with measurement, so the known error doesn't cover it.", "In our tests on five metals of lanthanides with 4f in the core, each relaxed in both codes, our DFT code's and VASP's gradients at atoms other than the lanthanide and Pt differed by up to a quarter, and small ones and their asymmetries by more.", "The remaining notes are on the crystal's structure and ground state.", "Tb is calculated as trivalent, with its 4f electrons held in the core, so their moment and levels are left out. Its PAW file is pslibrary's, regenerated with an added f projector that was set by agreement with VASP.", "The ground state's values with spin–orbit coupling are our DFT code's without it, plus the changes that VASP finds in r²SCAN, since our DFT code can't add it with our PAW files that hold 4f electrons in the core."], "caution": "Some of these results are doubtful; see the notes after them.", "structure": {"cell": {"a": 10.028, "b": 8.118, "c": 10.469}, "sites": [["Tb", "4c", 0, 0.1184, 0.25], ["Tb", "8e", 0.2954, 0, 0], ["Tl", "4c", 0, 0.505, 0.25], ["Tl", "8f", 0, 0.1956, 0.5389], ["Tl", "8g", 0.22, 0.7928, 0.25]], "relaxed_in": "r²SCAN", "starting_structure": "a calculated one from the Materials Project"}, "values": {"sites": {"Tb1": {"Vzz_1e21_V_per_m2": null}, "Tb2": {"Vzz_1e21_V_per_m2": null}, "Tl1": {"Vzz_1e21_V_per_m2": -23.8, "asymmetry": 0.13, "Vzz_axis": "along c"}, "Tl2": {"Vzz_1e21_V_per_m2": 15.4, "asymmetry": 0.05, "Vzz_axis": "at 23° to its shortest bond (to Tb)"}, "Tl3": {"Vzz_1e21_V_per_m2": 24.0, "asymmetry": 0.0, "Vzz_axis": "towards a neighbouring Tl"}}}, "ground_state": {"method": "r²SCAN", "program": "our DFT code", "energy_above_hull_meV_per_atom": 0, "magnetic_order_without_4f_moments": "none"}, "notes_on_the_results": {"notes": ["In 10²¹ V/m², Vzz comes out as −1.77 (asymmetry 0.85) at Tb1 and −3.65 (asymmetry 0.98) at Tb2. That isn't given as a value, since the 4f electrons are frozen as a round shell, which leaves out their own gradient.", "By Löwdin's projections, Tl1's p orbital along the axis of Vzz holds 0.75 electrons, and the two across it 0.61 each on average; Tl2's p orbital along the axis of Vzz holds 0.64 electrons, and the two across it 0.76 each on average; Tl3's p orbital along the axis of Vzz holds 0.59 electrons, and the two across it 0.77 each on average. These counts move charge from anions to cations, so they compare only between sites with like neighbours, and to about 0.03 electron. In our tests an imbalance of under 0.2 electron followed the gradient poorly.", "Where the asymmetry is near 1, Vzz's sign and axis say little."]}, "run_times": {"this_property": ["Our DFT code, r²SCAN single point with electric field gradients, 2 runs (16 atoms): 15 s (216 k-points) and 21 s (500 k-points) on 16 vCPUs (AMD EPYC).", "Our DFT code, r²SCAN single point (16 atoms, 216 k-points): 25 s on 16 vCPUs (AMD EPYC).", "Together these used 16 vCPU-minutes."]}}